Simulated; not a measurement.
{"formula": "Dy3ReO7", "space_group": "C222_1", "property": "phonon spectrum", "method": {"name": "harmonic phonons by finite displacements in r²SCAN", "program": "Our DFT code for the forces and phonopy 4.13 for the interpolation, with our own scripts for the force constants and sums", "known_error": "In our tests of r²SCAN on magnetic insulators, mostly with a U, the highest optical frequency at Γ, without any longitudinal shift, was typically 1% from the measured one and at worst 35% (17 crystals), and the entropy, which lacks the spins' part, up to 22% too low (4)."}, "notes": ["The force constants are from frozen waves at 6 distinct wavevectors, on a superlattice that is at least 12 Å across.", "The LO–TO splitting is from Born charges and ε∞ found by perturbation theory in our DFT code with PBEsol+U, on the crystal as relaxed in PBEsol+U, with a U of 2.5 eV on Re, so the longitudinal modes and the highest frequency are less sure than the rest.", "The optical frequencies at Γ are without the shift of the longitudinal modes.", "The sums over the modes are given whether or not the crystal survives to each temperature, and leave out anharmonicity, thermal expansion and the spins' part.", "The sums also lack the part of the 4f electrons that are held in the core.", "An instability between the calculated wavevectors could be missed, as could a weak one to a uniform strain.", "The Debye temperature is that of a Debye spectrum with the same mean frequency, and can lie far from the usual one, which rests on the sound waves.", "The dispersion's lines are in the reciprocal axes of the conventional cell, and run from Γ up to the wave that doubles the primitive cell. A point with * is interpolated, which is least sure for the lowest branches, and can make a real mode imaginary. At ζ = 0 the longitudinal modes have their shift for that direction.", "Wavevectors q are in the reciprocal axes of the conventional cell. After ≡ comes the shortest equivalent one.", "Our tests of these vibrations against measurement had no crystal with a partly filled 4f shell in the core.", "The values leave out spin–orbit coupling.", "The remaining notes are on the crystal's structure and ground state.", "Dy is calculated as trivalent, with its 4f electrons held in the core, so their moment and levels are left out. Its PAW file is pslibrary's, regenerated with an added f projector that was set by agreement with VASP.", "r²SCAN can choose the wrong magnetic order, or give one to a crystal that really has none."], "caution": "The crystal's structure or ground state is in some doubt; see the notes after the results.", "values": {"has_imaginary_modes": false, "highest_frequency_cm-1": 813, "optical_frequencies_at_gamma_cm-1": [78, 84, 86, 90, 96, 101, 114, 114, 125, 127, 133, 138, 142, 159, 161, 165, 170, 179, 181, 182, 190, 207, 229, 257, 265, 271, 297, 299, 301, 304, 320, 320, 330, 330, 348, 349, 361, 364, 371, 382, 390, 395, 398, 422, 426, 431, 444, 453, 475, 488, 500, 520, 532, 551, 566, 572, 612, 652, 667, 707, 714, 788, 810], "highest_longitudinal_frequency_at_gamma_cm-1": 813, "frequencies_at_zone_boundary_cm-1": {"q = (1, 0, 0) ≡ (0, 1, 0)": [19, 86, 88, 89, 94, 97, 98, 99, 100, 102, 116, 117, 120, 125, 134, 136, 141, 151, 154, 176, 179, 185, 193, 201, 214, 216, 245, 257, 273, 297, 300, 301, 318, 319, 322, 323, 335, 353, 354, 367, 372, 382, 386, 395, 397, 398, 421, 434, 449, 452, 482, 486, 493, 501, 542, 559, 562, 578, 616, 641, 656, 677, 731, 741, 777, 808], "q = (1/2, 1/2, 0)": [46, 58, 67, 72, 73, 82, 88, 111, 111, 113, 117, 120, 121, 128, 132, 147, 155, 158, 165, 166, 178, 182, 192, 193, 209, 219, 257, 259, 283, 291, 297, 305, 317, 320, 331, 335, 340, 345, 359, 360, 362, 379, 381, 394, 404, 415, 429, 434, 438, 440, 452, 495, 497, 516, 529, 552, 557, 588, 610, 620, 652, 694, 705, 747, 783, 810], "q = (1/2, 1/2, 1/2)": [54, 54, 76, 76, 85, 85, 98, 98, 110, 110, 118, 118, 133, 133, 142, 142, 164, 164, 172, 172, 179, 179, 187, 187, 193, 193, 261, 261, 278, 278, 301, 301, 312, 312, 327, 327, 349, 349, 364, 364, 387, 387, 395, 395, 401, 401, 427, 427, 441, 441, 466, 466, 501, 501, 540, 540, 581, 581, 618, 618, 693, 693, 709, 709, 797, 797], "q = (0, 0, 1/2)": [63, 63, 71, 71, 86, 86, 101, 101, 116, 116, 120, 120, 121, 121, 148, 148, 154, 154, 165, 165, 170, 170, 190, 190, 208, 208, 256, 256, 289, 289, 303, 303, 313, 313, 330, 330, 346, 346, 365, 365, 376, 376, 382, 382, 408, 408, 432, 432, 437, 437, 472, 472, 498, 498, 536, 536, 569, 569, 588, 588, 695, 695, 709, 709, 797, 797], "q = (1, 0, 1/2) ≡ (0, 1, 1/2)": [70, 70, 88, 88, 92, 92, 99, 99, 106, 106, 113, 113, 129, 129, 137, 137, 151, 151, 178, 178, 183, 183, 189, 189, 201, 201, 257, 257, 283, 283, 300, 300, 316, 316, 322, 322, 340, 340, 361, 361, 377, 377, 395, 395, 411, 411, 437, 437, 440, 440, 468, 468, 501, 501, 543, 543, 576, 576, 644, 644, 687, 687, 707, 707, 796, 796]}, "dispersion_cm-1": {"(ζ, 0, 0)": {"ζ = 0": [0, 0, 0, 78, 85, 86, 90, 96, 101, 114, 114, 125, 131, 133, 138, 142, 159, 161, 170, 179, 179, 182, 190, 195, 207, 229, 257, 271, 283, 297, 299, 301, 304, 320, 321, 330, 335, 348, 349, 361, 368, 371, 382, 395, 398, 422, 426, 426, 444, 453, 475, 480, 488, 518, 532, 551, 562, 566, 572, 652, 660, 667, 714, 730, 788, 813], "ζ = 1/2*": [39, 48, 60, 71, 75, 92, 95, 107, 111, 114, 118, 119, 127, 131, 137, 141, 148, 151, 157, 175, 181, 185, 193, 196, 210, 218, 255, 258, 281, 294, 299, 304, 307, 317, 323, 342, 343, 349, 356, 358, 362, 380, 385, 399, 404, 415, 431, 433, 436, 442, 449, 486, 503, 515, 534, 546, 561, 590, 603, 643, 655, 673, 727, 727, 784, 810], "ζ = 1": [19, 86, 88, 89, 94, 97, 98, 99, 100, 102, 116, 117, 120, 125, 134, 136, 141, 151, 154, 176, 179, 185, 193, 201, 214, 216, 245, 257, 273, 297, 300, 301, 318, 319, 322, 323, 335, 353, 354, 367, 372, 382, 386, 395, 397, 398, 421, 434, 449, 452, 482, 486, 493, 501, 542, 559, 562, 578, 616, 641, 656, 677, 731, 741, 777, 808]}, "(0, ζ, 0)": {"ζ = 0": [0, 0, 0, 78, 84, 86, 90, 96, 101, 114, 125, 125, 127, 133, 138, 142, 159, 161, 165, 172, 181, 182, 182, 190, 216, 231, 257, 265, 271, 297, 299, 304, 320, 320, 330, 330, 348, 349, 359, 364, 371, 372, 390, 392, 395, 398, 422, 431, 444, 453, 475, 479, 500, 520, 525, 532, 551, 566, 599, 612, 652, 707, 714, 732, 788, 810], "ζ = 1/2*": [31, 50, 63, 84, 91, 94, 100, 102, 105, 110, 116, 118, 122, 130, 132, 143, 144, 148, 155, 160, 181, 192, 193, 206, 213, 217, 250, 262, 277, 298, 299, 302, 311, 321, 333, 334, 342, 355, 357, 362, 372, 374, 384, 388, 392, 399, 423, 434, 448, 451, 476, 480, 499, 513, 532, 556, 556, 564, 607, 622, 653, 696, 724, 734, 785, 809], "ζ = 1": [19, 86, 88, 89, 94, 97, 98, 99, 100, 102, 116, 117, 120, 125, 134, 136, 141, 151, 154, 176, 179, 185, 193, 201, 214, 216, 245, 257, 273, 297, 300, 301, 318, 319, 322, 323, 335, 353, 354, 367, 372, 382, 386, 395, 397, 398, 421, 434, 449, 452, 482, 486, 493, 501, 542, 559, 562, 578, 616, 641, 656, 677, 731, 741, 777, 808]}, "(0, 0, ζ)": {"ζ = 0": [0, 0, 0, 78, 84, 86, 90, 96, 101, 114, 116, 125, 127, 133, 139, 143, 159, 161, 165, 170, 179, 181, 182, 190, 207, 229, 257, 265, 290, 297, 301, 304, 320, 320, 325, 330, 330, 348, 357, 361, 364, 382, 390, 392, 398, 422, 426, 431, 433, 444, 455, 488, 492, 500, 520, 551, 566, 569, 572, 612, 667, 701, 707, 717, 788, 810], "ζ = 1/4*": [34, 37, 65, 78, 84, 86, 91, 100, 105, 109, 114, 124, 126, 129, 143, 148, 157, 161, 164, 172, 174, 175, 183, 191, 202, 223, 254, 262, 288, 294, 301, 302, 315, 323, 327, 333, 335, 351, 357, 361, 366, 380, 388, 390, 401, 417, 428, 432, 435, 440, 461, 483, 494, 500, 525, 546, 567, 571, 574, 604, 676, 705, 708, 711, 789, 807], "ζ = 1/2": [63, 63, 71, 71, 86, 86, 101, 101, 116, 116, 120, 120, 121, 121, 148, 148, 154, 154, 165, 165, 170, 170, 190, 190, 208, 208, 256, 256, 289, 289, 303, 303, 313, 313, 330, 330, 346, 346, 365, 365, 376, 376, 382, 382, 408, 408, 432, 432, 437, 437, 472, 472, 498, 498, 536, 536, 569, 569, 588, 588, 695, 695, 709, 709, 797, 797]}}, "density_of_states": {"bin_width_cm-1": 50, "percent_of_modes": [1, 10, 14, 12, 3, 7, 11, 10, 8, 5, 4, 4, 3, 3, 3, 2, 1]}, "mean_frequency_cm-1": 329, "mean_frequency_by_element_cm-1": {"Dy": 138, "Re": 190, "O": 430}, "debye_temperature_of_the_mean_frequency_K": 631, "widest_gap_cm-1": 30, "branch_groups": [{"branches": 26, "range_cm-1": [0, 231], "kinetic_energy_percent": {"Dy": 66, "Re": 19, "O": 15}}, {"branches": 38, "range_cm-1": [245, 747], "kinetic_energy_percent": {"O": 95}}, {"branches": 2, "range_cm-1": [777, 813], "kinetic_energy_percent": {"O": 99}}], "zero_point_energy_meV_per_atom": 61.1, "vibrational_free_energy_meV_per_atom": {"50 K": 61, "100 K": 59, "200 K": 48, "298 K": 29, "600 K": -66, "1000 K": -247}, "vibrational_entropy_J_per_K_mol_atoms": {"50 K": 1.8, "100 K": 6.2, "200 K": 14.8, "298 K": 22.0, "600 K": 37.2, "1000 K": 49.4}, "isochoric_heat_capacity_J_per_K_mol_atoms": {"50 K": 3.8, "100 K": 9.0, "200 K": 16.1, "298 K": 19.7, "600 K": 23.3, "1000 K": 24.3}, "isochoric_specific_heat_at_298_K_J_per_g_K": 0.276, "mean_on_site_force_constant_N_per_m": {"Dy": 227, "Re": 579, "O": 202}, "rms_displacement_along_one_axis_at_298_K_Å": {"Dy": 0.067, "Re": 0.054, "O": 0.087}, "rms_displacement_along_one_axis_at_0_K_Å": {"Dy": 0.03, "Re": 0.026, "O": 0.056}, "rms_displacement_by_axis_at_298_K_Å": {"Dy": {"a": 0.07, "b": 0.067, "c": 0.063}, "Re": {"a": 0.06, "b": 0.053, "c": 0.049}, "O": {"a": 0.101, "b": 0.083, "c": 0.077}}}, "structure": {"cell": {"a": 7.481, "b": 10.454, "c": 7.38}, "sites": [["Dy", "4a", 0.0397, 0, 0], ["Dy", "8c", 0.2316, 0.2681, 0.7576], ["Re", "4a", 0.5021, 0, 0], ["O", "4b", 0, 0.1302, 0.25], ["O", "4b", 0, 0.574, 0.25], ["O", "4b", 0, 0.8635, 0.25], ["O", "8c", 0.174, 0.3703, 0.0391], ["O", "8c", 0.2034, 0.378, 0.4764]], "relaxed_in": "r²SCAN", "starting_structure": "a calculated one from the Materials Project"}, "ground_state": {"method": "r²SCAN", "program": "our DFT code", "energy_above_hull_meV_per_atom": 25, "magnetic_order_without_4f_moments": "antiferromagnetic"}, "notes_on_the_results": {"notes": ["The zone's boundary is listed only where a wave doubles the cell. The softest mode there has 58% of its kinetic energy on Dy and 41% on O. O moves furthest.", "The forces are those of its calculated antiferromagnetic order at 0 K.", "The remaining notes are on the crystal's structure and ground state.", "Without a U, the gap in r²SCAN of a compound with moments on an open d shell can be several times too narrow.", "The ground state leaves out spin–orbit coupling, which is strong on Re, and can change or remove the moments, and with them the order and any gap."]}, "run_times": {"this_property": ["Our DFT code, r²SCAN single point, 158 runs (spin-polarised): from 51 s (22 atoms, 256 k-points) to 4.4 min (44 atoms, 128 k-points) on 16 vCPUs (AMD EPYC), summing to 7.1 h.", "Our DFT code, PBEsol+U single point, 4 runs (22 atoms, spin-polarised): from 14 s (16 k-points, light settings) to 43 s (36 k-points) on 4 vCPUs (AMD EPYC), summing to 1.8 min.", "Our DFT code, PBEsol+U single point (22 atoms, 128 k-points, spin-polarised): 30 s on 16 vCPUs (AMD EPYC).", "Our DFT code, PBEsol+U search for the lowest filling of the orbitals, 2 runs (22 atoms, 8 k-points, spin-polarised, light settings): 11 to 53 s each on 4 vCPUs (AMD EPYC).", "Our DFT code, PBEsol+U relaxation (22 atoms, 60 k-points, spin-polarised, 6 steps): 1.8 min on 16 vCPUs (AMD EPYC).", "Our DFT code, PBEsol+U single point with band energies, 2 runs (22 atoms, 128 k-points, spin-polarised): 38 s (bands at 10 k-points) and 79 s (bands at 144 k-points) on 16 vCPUs (AMD EPYC).", "Our DFT code, PBEsol+U DFPT permittivity and Born charges with their ground state (22 atoms, 72 k-points, 288-point k-mesh for the field's response in a reduced basis, spin-polarised): 8.0 min on 16 vCPUs (AMD EPYC).", "phonopy, phonon spectrum and thermal properties from given force constants (22 atoms): 9 s on 4 vCPUs (Intel Xeon).", "phonopy, phonon density of states from given force constants (22 atoms): 3 s on 4 vCPUs (Intel Xeon).", "phonopy, phonon dispersion from given force constants (22 atoms): 2 s on 4 vCPUs (Intel Xeon).", "Together these used 118 vCPU-hours."]}}